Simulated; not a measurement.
{"formula": "ZrO2", "space_group": "Pca2_1", "property": "a dopant's or impurity's charge states, levels and formation energy", "of": {"defect": "interstitial C"}, "series": ["Guests between the atoms in ZrO2 (Pca2_1)", "C between the atoms in different crystals"], "results": {"r²SCAN": {"method": {"name": "r²SCAN supercell at one k-point, searched from several starting structures in PBEsol, with more supplied afterwards, corrected for its size, and set against HSE06's band edges, with the energies of the states that are stable or nearly so from a larger supercell of 192 atoms", "program": "VASP 6.6.1 for the supercells and the alignment of the band edges, and our DFT code for the host's permittivities, gap in HSE06 and competing phases, with our own scripts for the search, the relaxations and the size correction", "known_error": "As it's run here, against 10 measured levels of interstitials (all in Si or Ge), this method was 0.08 eV off on average, or 7% of the gap (18% at worst), where guessing mid-gap is 27% off. Any that it didn't find in the gap (2) count as at its edge. That passed our mark. The tests of the method as it's run here weren't blind: the calculation, and our rules for which values count, were refined after results on those cases had been seen, though nothing was fitted to them. Formation energies were checked only for 8 interstitial 3d metals in Si, and were 0.43 eV (16%) from measured ones on average, and mostly too low.", "formation_energies": "They are VASP's, all lowered by 0.15 eV, which is our DFT code's difference from it on single points at a charge of +2, each with its own elements. That is because VASP's PAW files here are lighter. At a charge of +4 the shifted energy still lies about 0.17 eV above our DFT code's."}, "values": {"host_band_gap_in_HSE06_eV": 5.5, "stable_charges": [4, 2, 0, -1, -2, -4], "further_charges_may_be_stable": true, "transition_levels": [{"charges": "+4/+2", "above_valence_band_eV": 2.63, "below_conduction_band_eV": 2.87}, {"charges": "+2/0", "above_valence_band_eV": 3.2, "below_conduction_band_eV": 2.3}, {"charges": "0/-1", "above_valence_band_eV": 3.34, "below_conduction_band_eV": 2.16}, {"charges": "-1/-2", "above_valence_band_eV": 3.71, "below_conduction_band_eV": 1.79}, {"charges": "-2/-4", "above_valence_band_eV": 3.97, "below_conduction_band_eV": 1.53}], "formation_energy_with_fermi_level_at_valence_band_top_eV": {"+4": -5.86, "+3": -2.98, "+2": -0.59, "+1": 2.82, "0": 5.8, "-1": 9.14, "-2": 12.85, "-3": 17.62, "-4": 20.79}, "formation_energy_with_fermi_level_in_mid_gap_eV": 4.91, "growth_for_these_energies": {"favours_the_defect": "most", "chemical_potentials_from_elements_at_0_K_eV": {"C": 0.0}, "in_equilibrium_with": ["elemental C"]}, "unpaired_electrons": {"+4": 0, "+2": 0, "0": 0, "-1": 1, "-2": 0, "-4": 0}, "capture_of_a_carrier": {"charge_before": 3, "captures": "hole", "zero_phonon_line_eV": 2.87, "relaxation_energy_eV": 1.83, "mean_phonon_energy_meV": 83, "huang_rhys_factor": 21.9, "classical_barrier_to_nonradiative_capture_eV": 0.15, "emission_peak_if_radiative_eV": 1.05, "emission_width_at_300_K_eV": 0.96}}, "bader_charges": {"method": "Bader's partition of r²SCAN's density in our DFT code, on VASP's structures and spins, in units of e. They are usually much smaller than formal charges.", "by_the_cell's_charge": {"+4": {"guest": 2.3, "nearest_neighbours": [{"element": "O", "count": 3, "mean_charge": -1.3, "in_the_perfect_crystal": -1.34}]}, "+2": {"guest": 1.14, "nearest_neighbours": [{"element": "O", "count": 2, "mean_charge": -1.3, "in_the_perfect_crystal": -1.34}]}, "0": {"guest": 0.08, "nearest_neighbours": [{"element": "O", "count": 1, "mean_charge": -1.29, "in_the_perfect_crystal": -1.34}]}, "−1": {"guest": -0.38, "nearest_neighbours": [{"element": "O", "count": 1, "mean_charge": -1.27, "in_the_perfect_crystal": -1.34}]}, "−2": {"guest": -0.84, "nearest_neighbours": [{"element": "O", "count": 1, "mean_charge": -1.19, "in_the_perfect_crystal": -1.35}]}, "−4": {"guest": -1.83, "nearest_neighbours": [{"element": "Zr", "count": 4, "mean_charge": 2.51, "in_the_perfect_crystal": 2.69}]}}}, "second_code": {"method": "Our DFT code repeated the stable states in r²SCAN as single points on VASP's structures and spins, with its own PAW files and its own energies of the elements. It then searched each for a lower electronic state, with the spin free and the atoms held. The structures, the band edges, any change in a larger supercell and any hydrogen-like estimate are taken from the first calculation, so those aren't checked.", "levels_above_valence_band": {"(+4/+2)": {"VASP_eV": 2.63, "dft_eV": 2.71, "difference_as_percent_of_the_gap": 1.5}, "(+2/0)": {"VASP_eV": 3.2, "dft_eV": 3.25, "difference_as_percent_of_the_gap": 0.9}, "(0/−1)": {"VASP_eV": 3.34, "dft_eV": 3.38, "difference_as_percent_of_the_gap": 0.7}, "(−1/−2)": {"VASP_eV": 3.71, "dft_eV": 3.67, "difference_as_percent_of_the_gap": -0.6}, "(−2/−4)": {"VASP_eV": 3.97, "dft_eV": 3.98, "difference_as_percent_of_the_gap": 0.1}}, "formation_energy_from_the_elements_in_mid_gap": {"VASP_eV": 5.06, "dft_eV": 4.91, "difference_as_percent": -3.0}, "search_by_charge": {"+4": "It found no state more than 0.05 eV lower.", "+2": "It found no state more than 0.05 eV lower.", "0": "It found no state more than 0.05 eV lower.", "−1": "It found no state more than 0.05 eV lower.", "−2": "It found no state more than 0.05 eV lower.", "−4": "It found no state more than 0.05 eV lower."}}, "g0w0": {"method": "Our DFT code ran G₀W₀ from r²SCAN, without spin–orbit coupling, on the host's own cell, with a k-mesh of 3×3×3, and on the defect's closed shells, with the supercell's 96 sites and one k-point. A closed shell's quasiparticle gives the level with the atoms held, and our own code corrects that for the cell's size, taking its charge as a point. VASP's energy of the relaxation that follows is added where an electron leaves, and subtracted where one arrives. A level that takes several electrons at once is the mean of its steps. These levels weren't converged in the cell's size or checked against measurements, and a d or f level can depend strongly on the functional from which G₀W₀ starts.", "host's_gap_eV": 5.74, "levels": {"(+4/+2)": {"r²SCAN's_level_as_percent_of_HSE06's_gap": 48, "G₀W₀'s_level_above_its_valence_band_eV": 2.67, "as_percent_of_its_gap": 46, "steps": [{"from_charge": 4, "to_charge": 3, "G₀W₀'s_level_with_the_atoms_held_eV": 4.67, "r²SCAN's_relaxation_energy_eV": 1.41, "change_in_a_larger_supercell_eV": -0.11}, {"from_charge": 2, "to_charge": 3, "G₀W₀'s_level_with_the_atoms_held_eV": 0.08, "r²SCAN's_relaxation_energy_eV": 2.14, "change_in_a_larger_supercell_eV": -0.04}]}, "(+2/0)": {"r²SCAN's_level_as_percent_of_HSE06's_gap": 58, "G₀W₀'s_level_above_its_valence_band_eV": 3.33, "as_percent_of_its_gap": 58, "steps": [{"from_charge": 2, "to_charge": 1, "G₀W₀'s_level_with_the_atoms_held_eV": 5.01, "r²SCAN's_relaxation_energy_eV": 1.29, "change_in_a_larger_supercell_eV": -0.06}, {"from_charge": 0, "to_charge": 1, "G₀W₀'s_level_with_the_atoms_held_eV": 1.79, "r²SCAN's_relaxation_energy_eV": 1.24, "change_in_a_larger_supercell_eV": -0.02}]}, "(0/−1)": {"r²SCAN's_level_as_percent_of_HSE06's_gap": 61, "G₀W₀'s_level_above_its_valence_band_eV": 3.51, "as_percent_of_its_gap": 61, "steps": [{"from_charge": 0, "to_charge": -1, "G₀W₀'s_level_with_the_atoms_held_eV": 4.67, "r²SCAN's_relaxation_energy_eV": 1.15, "change_in_a_larger_supercell_eV": -0.01}]}, "(−1/−2)": {"r²SCAN's_level_as_percent_of_HSE06's_gap": 67, "G₀W₀'s_level_above_its_valence_band_eV": 3.72, "as_percent_of_its_gap": 65, "steps": [{"from_charge": -2, "to_charge": -1, "G₀W₀'s_level_with_the_atoms_held_eV": 2.07, "r²SCAN's_relaxation_energy_eV": 1.68, "change_in_a_larger_supercell_eV": -0.04}]}}}}, "HSE06": {"method": {"name": "HSE06 supercell at one k-point, with the atoms relaxed from where r²SCAN left them after a search in PBEsol, and from the structures that were supplied afterwards, and corrected for its size, with r²SCAN's changes of energy in a larger supercell of 192 atoms", "program": "Our DFT code, after the semilocal runs in VASP 6.6.1, with our own scripts for the search, the relaxations and the size correction", "known_error": "As it's run here, against 9 measured levels of interstitials (all in Si or Ge), this method was 0.13 eV off on average, or 12% of the gap (28% at worst), where guessing mid-gap is 26% off. Any that it didn't find in the gap (2) count as at its edge. That missed our pass mark, since it lacked over a fifth of the levels. It gave no value for 1 more. The tests of the method as it's run here weren't blind: the calculation, and our rules for which values count, were refined after results on those cases had been seen, though nothing was fitted to them."}, "values": {"host_band_gap_eV": 5.53, "stable_charges": [4, 2, 0, -1, -2, -4], "further_charges_may_be_stable": true, "transition_levels": [{"charges": "+4/+2", "above_valence_band_eV": 2.87, "below_conduction_band_eV": 2.66}, {"charges": "+2/0", "above_valence_band_eV": 3.41, "below_conduction_band_eV": 2.12}, {"charges": "0/-1", "above_valence_band_eV": 3.5, "below_conduction_band_eV": 2.03}, {"charges": "-1/-2", "above_valence_band_eV": 3.56, "below_conduction_band_eV": 1.97}, {"charges": "-2/-4", "above_valence_band_eV": 4.08, "below_conduction_band_eV": 1.45}]}}, "DD-RSH-CAM": {"method": {"name": "DD-RSH-CAM supercell at one k-point, with the atoms relaxed from where r²SCAN left them after a search in PBEsol, and from the structures that were supplied afterwards, and corrected for its size, with r²SCAN's changes of energy in a larger supercell of 192 atoms", "program": "Our DFT code, after the semilocal runs in VASP 6.6.1, with our own scripts for the search, the relaxations and the size correction", "known_error": "As it's run here, against 9 measured levels of interstitials (all in Si or Ge), this method was 0.23 eV off on average, or 20% of the gap (54% at worst), and mostly too high, where guessing mid-gap is 26% off. Any that it didn't find in the gap (2) count as at its edge. That missed our pass mark, since it lacked over a fifth of the levels. It gave no value for 1 more. The tests of the method as it's run here weren't blind: the calculation, and our rules for which values count, were refined after results on those cases had been seen, though nothing was fitted to them."}, "values": {"host_band_gap_eV": 6.48, "stable_charges": [4, 2, 0, -2, -4], "further_charges_may_be_stable": true, "transition_levels": [{"charges": "+4/+2", "above_valence_band_eV": 3.63, "below_conduction_band_eV": 2.85}, {"charges": "+2/0", "above_valence_band_eV": 4.11, "below_conduction_band_eV": 2.37}, {"charges": "0/-2", "above_valence_band_eV": 4.14, "below_conduction_band_eV": 2.34}, {"charges": "-2/-4", "above_valence_band_eV": 4.69, "below_conduction_band_eV": 1.79}]}}}, "agreement": "The functionals r²SCAN, HSE06 and DD-RSH-CAM agree that this defect can turn positive (a donor level) or negative (an acceptor level), but not on its charges: in r²SCAN and HSE06 it is stable at a charge of +4, +2, 0, −1, −2 and −4; in DD-RSH-CAM at +4, +2, 0, −2 and −4. A level counts here however deep it is, and needn't dope the crystal. Further charges may be stable in each. Of the levels that can be compared, (+4/+2) differs most: r²SCAN, HSE06 and DD-RSH-CAM put it 48%, 52% and 56% of the way up their gaps, and differ by 8% of the gap. These results aren't independent: they share the structures that were supplied, the hybrids otherwise start from r²SCAN's structures and spins, or from each other's, and try no other charge, and r²SCAN takes HSE06's band edges.", "formation_energy_from_the_elements_in_mid_gap": {"about": "The guest comes from its element at 0 K, and any atom that it replaces returns to its own, so no compound limits their chemical potentials. The Fermi level is in the middle of HSE06's gap, and each method has its own lowest charge there. The elements have r²SCAN's structures and magnetic orders in each method, but for weak moments and moves worth under 0.05 eV, and any change that r²SCAN found in a larger supercell is added in each. Unless it's noted otherwise, the r²SCAN and rev-vdW-DF2 values are VASP's, shifted by our DFT code's difference from it on single points in r²SCAN. The HSE06 value comes from the same code and supercells as its levels, with no dispersion forces. The rev-vdW-DF2 value comes from single points in VASP on r²SCAN's structures and spins, at each charge within 0.5 eV of the lowest in r²SCAN. HSE06's and rev-vdW-DF2's formation energies haven't been checked against measurements. The charge in mid-gap is +2 in r²SCAN, +4 in HSE06, +2 in rev-vdW-DF2.", "r²SCAN": {"program": "VASP, shifted towards our DFT code", "charge": 2, "energy_eV": 4.91}, "HSE06": {"program": "our DFT code", "charge": 4, "energy_eV": 4.51, "by_charge_with_fermi_level_at_valence_band_top_eV": {"+4": -6.54, "+2": -0.81, "0": 6.0, "−1": 9.5, "−2": 13.06, "−4": 21.21}}, "rev-vdW-DF2": {"program": "VASP, shifted towards our DFT code", "charge": 2, "energy_eV": 4.86}, "agreement": {"on_the_sign": "they agree", "spread_eV": 0.4, "spread_as_percent_of_the_mean_size": 8}}, "explaining_quantities": {"about": "These are for the first supercell, and the charges that came out stable, except those whose energy is only an estimate. Each functional relaxes from the last one's structure, and stops once it's predicted to gain under 8 meV more (16 in r²SCAN, after its first step), so distances may be a few hundredths of an Å off its own minimum, or still the last one's. One k-point can split bonds that should be equal, by as much as 6% for a soft centre in a narrow gap, and so a splitting of that size doesn't show a real distortion. A guest's move off its site may be false too. Orbitals are Kohn–Sham ones at the supercell's one k-point, which misses the band edges, and count from that functional's own valence-band top with no correction for the cell's charge, so they aren't transition levels. The nearest atoms needn't all be bonded.", "host_band_edges_on_r²SCAN's_structure_with_the_mean_potentials_aligned": {"r²SCAN": {"valence_band_top_eV": 0.0, "conduction_band_bottom_eV": 4.39}, "HSE06": {"valence_band_top_eV": -0.73, "conduction_band_bottom_eV": 4.77}}, "host_static_permittivity_in_r²SCAN_principal_values": [21.9, 27.6, 28.1], "r²SCAN": {"moments_and_shares": "within VASP's atomic spheres", "by_charge": {"+4": {"nearest_atoms_Å": {"O": [1.29, 1.29, 1.29], "Zr": [2.5]}, "largest_move_of_a_host_atom_Å": 0.52, "the_cell's_moment_μB": 0, "highest_filled_orbital": {"eV": -0.17, "percent_on_the_guest": 0}, "lowest_empty_orbital": {"eV": 3.62, "percent_on_the_guest": 36}}, "+2": {"nearest_atoms_Å": {"O": [1.3, 1.32, 2.29], "Zr": [2.2]}, "largest_move_of_a_host_atom_Å": 0.52, "the_cell's_moment_μB": 0, "highest_filled_orbital": {"eV": 0.37, "percent_on_the_guest": 24}, "lowest_empty_orbital": {"eV": 3.84, "percent_on_the_guest": 33}}, "0": {"nearest_atoms_Å": {"O": [1.3, 2.3], "Zr": [2.22, 2.32]}, "largest_move_of_a_host_atom_Å": 0.39, "the_cell's_moment_μB": 0, "highest_filled_orbital": {"eV": 1.64, "percent_on_the_guest": 32}, "lowest_empty_orbital": {"eV": 3.29, "percent_on_the_guest": 38}}, "-1": {"nearest_atoms_Å": {"O": [1.37], "Zr": [2.17, 2.25, 2.36]}, "largest_move_of_a_host_atom_Å": 0.42, "the_cell's_moment_μB": 1, "moment_on_the_guest_μB": 0.36, "highest_filled_orbital": {"eV": 2.12, "percent_on_the_guest": 40}, "lowest_empty_orbital": {"eV": 3.76, "percent_on_the_guest": 24}}, "-2": {"nearest_atoms_Å": {"O": [1.4], "Zr": [2.08, 2.15, 2.22]}, "largest_move_of_a_host_atom_Å": 1.4, "the_cell's_moment_μB": 0, "highest_filled_orbital": {"eV": 1.62, "percent_on_the_guest": 26}, "lowest_empty_orbital": {"eV": 4.45, "percent_on_the_guest": 0}}, "-4": {"nearest_atoms_Å": {"Zr": [2.09, 2.14, 2.15, 2.2]}, "largest_move_of_a_host_atom_Å": 3.4, "the_cell's_moment_μB": 0, "highest_filled_orbital": {"eV": 1.52, "percent_on_the_guest": 35}, "lowest_empty_orbital": {"eV": 4.45, "percent_on_the_guest": 0}}}}, "HSE06": {"moments_and_shares": "Hirshfeld's and Voronoi's, in our DFT code", "by_charge": {"+4": {"nearest_atoms_Å": {"O": [1.27, 1.28, 1.28], "Zr": [2.5]}, "largest_move_of_a_host_atom_Å": 0.56, "the_cell's_moment_μB": 0, "highest_filled_orbital": {"eV": -0.17, "percent_on_the_guest": 0}, "lowest_empty_orbital": {"eV": 5.01, "percent_on_the_guest": 28}}, "+2": {"nearest_atoms_Å": {"O": [1.3, 1.31, 2.27], "Zr": [2.21]}, "largest_move_of_a_host_atom_Å": 0.53, "the_cell's_moment_μB": 0, "highest_filled_orbital": {"eV": 0.5, "percent_on_the_guest": 31}, "lowest_empty_orbital": {"eV": 5.08, "percent_on_the_guest": 32}}, "0": {"nearest_atoms_Å": {"O": [1.3, 2.29], "Zr": [2.21, 2.32]}, "largest_move_of_a_host_atom_Å": 0.38, "the_cell's_moment_μB": 0, "highest_filled_orbital": {"eV": 1.87, "percent_on_the_guest": 41}, "lowest_empty_orbital": {"eV": 4.53, "percent_on_the_guest": 44}}, "-1": {"nearest_atoms_Å": {"O": [1.37], "Zr": [2.16, 2.24, 2.37]}, "largest_move_of_a_host_atom_Å": 0.4, "the_cell's_moment_μB": 1, "moment_on_the_guest_μB": 0.49, "highest_filled_orbital": {"eV": 2.42, "percent_on_the_guest": 49}, "lowest_empty_orbital": {"eV": 4.84, "percent_on_the_guest": 36}}, "-2": {"nearest_atoms_Å": {"O": [1.38], "Zr": [2.07, 2.15, 2.21]}, "largest_move_of_a_host_atom_Å": 1.39, "the_cell's_moment_μB": 0, "highest_filled_orbital": {"eV": 1.93, "percent_on_the_guest": 38}, "lowest_empty_orbital": {"eV": 5.59, "percent_on_the_guest": 1}}, "-4": {"nearest_atoms_Å": {"Zr": [2.09, 2.13, 2.15, 2.19]}, "largest_move_of_a_host_atom_Å": 3.41, "the_cell's_moment_μB": 0, "highest_filled_orbital": {"eV": 1.72, "percent_on_the_guest": 49}, "lowest_empty_orbital": {"eV": 5.58, "percent_on_the_guest": 0}}}}, "DD-RSH-CAM": {"moments_and_shares": "Hirshfeld's and Voronoi's, in our DFT code", "by_charge": {"+4": {"nearest_atoms_Å": {"O": [1.25, 1.26, 1.27], "Zr": [2.5]}, "largest_move_of_a_host_atom_Å": 0.58, "the_cell's_moment_μB": 0, "highest_filled_orbital": {"eV": -0.15, "percent_on_the_guest": 0}, "lowest_empty_orbital": {"eV": 6.14, "percent_on_the_guest": 22}}, "+2": {"nearest_atoms_Å": {"O": [1.28, 1.29, 2.27], "Zr": [2.22]}, "largest_move_of_a_host_atom_Å": 0.55, "the_cell's_moment_μB": 0, "highest_filled_orbital": {"eV": 0.69, "percent_on_the_guest": 34}, "lowest_empty_orbital": {"eV": 6.11, "percent_on_the_guest": 27}}, "0": {"nearest_atoms_Å": {"O": [1.27, 2.28], "Zr": [2.21, 2.3]}, "largest_move_of_a_host_atom_Å": 0.38, "the_cell's_moment_μB": 0, "highest_filled_orbital": {"eV": 2.21, "percent_on_the_guest": 42}, "lowest_empty_orbital": {"eV": 5.6, "percent_on_the_guest": 41}}, "-2": {"nearest_atoms_Å": {"O": [1.36], "Zr": [2.07, 2.15, 2.21]}, "largest_move_of_a_host_atom_Å": 1.39, "the_cell's_moment_μB": 0, "highest_filled_orbital": {"eV": 2.22, "percent_on_the_guest": 40}, "lowest_empty_orbital": {"eV": 6.54, "percent_on_the_guest": 1}}, "-4": {"nearest_atoms_Å": {"Zr": [2.1, 2.14, 2.17, 2.21]}, "largest_move_of_a_host_atom_Å": 3.45, "the_cell's_moment_μB": 0, "highest_filled_orbital": {"eV": 1.92, "percent_on_the_guest": 52}, "lowest_empty_orbital": {"eV": 6.52, "percent_on_the_guest": 2}}}}}, "structure": {"host": {"relaxed_in": "r²SCAN", "relaxed_by": "our DFT code", "cell": {"a": 5.286, "b": 5.072, "c": 5.097}, "sites": [["Zr", "4a", 0.0306, 0.2335, 0], ["O", "4a", 0.1342, 0.4323, 0.3583], ["O", "4a", 0.2294, 0.9637, 0.7512]], "starting_structure": "a calculated one from the Materials Project"}, "defect_in_r²SCAN": {"supercell_vectors_Å": [[10.572, 0.0, 0.0], [5.286, -10.144, 0.0], [5.286, 0.0, -10.195]], "the_16_nearest_atoms_from_the_guest_by_charge_Å": {"+4": [["O", 1.23, -0.35, 0.09], ["O", -0.94, -0.85, 0.25], ["O", -0.31, 1.2, -0.35], ["Zr", 1.24, 0.78, -2.03], ["O", 0.16, -0.95, -2.38], ["Zr", -2.23, 0.85, 1.05], ["Zr", 0.82, -2.32, 1.03], ["O", -0.58, 1.72, 2.1], ["O", 0.18, -1.04, 2.63], ["O", 2.27, 1.97, -0.48], ["Zr", -1.64, -2.04, -1.79], ["O", -0.35, -3.31, -0.4], ["Zr", 0.8, 3.19, 0.98], ["O", -0.48, 1.74, -2.92], ["O", -2.45, -0.29, -2.4], ["O", 2.09, 2.02, 2.13]], "+2": [["O", 0.38, -0.45, -1.16], ["O", -0.71, -0.81, 0.76], ["Zr", 0.09, 0.96, 1.98], ["O", 1.86, -0.18, 1.31], ["O", -1.64, 1.77, 0.7], ["Zr", -0.47, -2.4, -0.76], ["Zr", 2.42, 0.8, -0.52], ["O", 1.18, 2.33, 0.72], ["O", -2.15, -1.1, -1.36], ["O", -1.41, 1.63, -1.86], ["O", 1.21, 1.93, -1.84], ["Zr", -0.37, 3.03, -0.6], ["Zr", -3.02, 0.67, -0.61], ["O", 0.99, -2.97, 0.65], ["Zr", -0.06, 0.74, -3.24], ["O", 3.09, -0.96, -1.32]], "0": [["O", -0.35, -0.55, -1.12], ["Zr", 0.64, -2.12, 0.04], ["O", -1.58, -0.34, 1.64], ["Zr", -2.18, 0.78, -0.1], ["Zr", 0.21, 0.62, 2.33], ["O", 1.09, -1.23, 2.05], ["O", 1.57, 1.58, -1.42], ["O", -1.04, 2.0, -1.46], ["O", 1.79, 1.66, 1.14], ["O", -0.96, 2.22, 1.18], ["O", 2.35, -1.08, -0.78], ["Zr", 0.22, 0.75, -2.86], ["Zr", 0.51, 2.98, -0.14], ["O", -2.95, -0.99, -0.84], ["Zr", 3.2, 0.66, -0.14], ["O", -0.85, -3.05, 1.19]], "-1": [["O", -0.35, -0.53, -1.21], ["Zr", 0.56, -2.1, 0.0], ["Zr", -2.14, 0.67, -0.09], ["Zr", 0.14, 0.55, 2.29], ["O", -1.75, -0.29, 1.87], ["O", 1.01, -1.29, 2.04], ["O", 1.56, 1.56, -1.49], ["O", 1.77, 1.65, 1.11], ["O", -1.01, 2.2, 1.16], ["O", -1.07, 1.96, -1.48], ["O", 2.35, -1.15, -0.83], ["Zr", 0.47, 2.89, -0.17], ["Zr", 0.19, 0.68, -2.89], ["Zr", 3.12, 0.61, -0.17], ["O", -2.96, -1.08, -0.8], ["O", -0.92, -3.06, 1.16]], "-2": [["O", 0.83, 0.84, -0.75], ["Zr", -1.0, -1.36, 1.21], ["Zr", -1.36, 0.96, -1.35], ["Zr", 1.22, -1.32, -1.3], ["Zr", 1.57, 0.96, 1.27], ["O", 0.21, -0.04, 2.63], ["O", 0.68, -2.53, 0.44], ["O", -2.7, -0.38, -0.06], ["O", 0.13, -0.08, -2.76], ["O", 2.75, -0.51, -0.01], ["O", -1.97, 2.05, 0.46], ["O", 0.76, 2.84, 0.7], ["O", -0.5, -2.45, -2.15], ["O", -0.53, 2.74, -2.06], ["O", -2.45, -0.39, 2.49], ["O", -2.47, -0.42, -2.61]], "-4": [["Zr", 1.39, 1.03, -1.17], ["Zr", 1.12, -1.35, 1.23], ["Zr", -1.5, 0.85, 1.28], ["Zr", -1.17, -1.41, -1.22], ["O", -0.08, -0.08, 2.65], ["O", -0.57, -2.53, 0.53], ["O", -0.21, -0.31, -2.66], ["O", -2.67, -0.53, 0.01], ["O", 2.75, -0.43, 0.01], ["O", 2.05, 1.8, 0.9], ["O", -0.82, 2.78, 0.91], ["O", 0.6, -2.55, -2.05], ["O", 0.99, 3.1, -0.76], ["O", 0.24, 2.13, -2.66], ["O", -2.11, 1.96, -1.9], ["O", 2.49, -0.44, -2.54]]}}}, "notes": {"on all the methods": ["Charges from +4 to −4 were calculated, in a supercell of 96 atoms whose images lie 10.6 Å apart. There, at one mean-value k-point, away from Γ, VASP relaxed 146 defect structures with PBEsol, and then, with r²SCAN, the best at each charge that the defect held. A relaxation stops, often at its first step in the second functional, once it is predicted to gain under 4 meV more in the first or 8 meV in the second (16 after its first step), and that gain is counted. One that runs out of steps may have up to 50 meV left. The size correction (after Kumagai and Oba) uses a static permittivity of 22 to 28 by axis. Of the structures in PBEsol, 84 began from random places, at charges of +4, +3, +2, +1, 0, −1 and −2. Where PBEsol left other forms near the best there, the lowest few were relaxed in r²SCAN too. Last, nine in PBEsol began from the best structure of a nearby charge. That stage, with its finds carried to nearby charges, lowered the first supercell's own state by 0.05 eV at +3, 0.09 eV at +2, 0.20 eV at +1 and 0.10 eV at −2. Since the first supercell's size can decide between close structures, three more of them, at charges of +4 and +2, were relaxed in r²SCAN in a larger one too. No clearly lower state came of that. After all that, two more structures were supplied, since other runs of ours suggested a lower state or a further stable charge. At −4 there was one that we had relaxed from the same defect's structure in a like crystal. At −3 there was one that we had relaxed from the structure that was supplied at the next charge. Each was relaxed in r²SCAN in the first supercell and, if it was sound there, in the larger one, which decides. At −3 and −4 it gave the only state that the defect holds by itself in r²SCAN. This study's search in PBEsol hadn't reached −3 and −4.", "But for what was supplied, only its likeliest places and some random ones were calculated, so a lower one may have been missed.", "A guest that takes a host atom's site, and leaves that atom between the others, can count as this defect too, but the search often misses such forms. The values aren't compared with those of the two as separate defects, which may cost less.", "At a charge of −4 it has in effect taken one O's site in the first supercell, so the atom without a site is the host's.", "Only the nearest neighbours are listed, so longer bonds may be left out.", "Every value leaves out spin–orbit coupling, which in r²SCAN hardly changes the host's gap.", "The host was relaxed with its symmetry kept. On a coarser k-mesh that both codes took, VASP's gap with the supercell's PAW files differs from our DFT code's in HSE06 by +0.004 eV (+0.1%), and in DD-RSH-CAM by +0.013 eV (+0.2%).", "DD-RSH-CAM's share of exact exchange comes from the electronic permittivity in r²SCAN, and wasn't made self-consistent. Fitted to the screening in the random-phase approximation on r²SCAN's bands, its inverse range is 1.49 Å⁻¹.", "The search can still miss a lower structure. In 91 settled defects of a random sample, twelve further random starting structures at each charge that they held lowered the least energy at some Fermi level by over 0.1 eV in 11, in r²SCAN's first supercell. The median of those falls was 0.4 eV (17% of the gap), and the largest 1.9 eV. Counting unstable charges too, 27 of 424 states fell by over 0.1 eV. This record's values include no such further random structures.", "At a charge of +3, +2, +1 and −2, the stage with random starts replaced the search's earlier state, for a gain of under 0.5 eV. That earlier state may not have gone on to any larger supercell or hybrid, where it could be the lower. ", "To scale any error here, 0.1 eV is 1.8% of this crystal's gap in HSE06. The tests and other runs of ours that the methods' notes cite mostly used earlier builds of the programs."], "on r²SCAN": ["Aligned by the mean electrostatic potential, HSE06's valence-band top lies 0.73 eV below r²SCAN's, and its conduction-band bottom 0.38 eV above r²SCAN's, whose gap is 4.39 eV with the supercell's settings. Unless it is said below, a deep level stays put while those edges move, so its depth changes by that edge's shift.", "With r²SCAN, VASP also relaxed the states that are stable or nearly so in a larger supercell, of 192 atoms whose images lie 14.4 Å apart, and corrected them likewise. That changed their energies by +0.21 eV at +4, +0.10 eV at +3, +0.06 eV at +2, +0.01 eV at +1, −0.02 eV at 0, −0.03 eV at −1, −0.06 eV at −2, −0.15 eV at −3 and −0.16 eV at −4. The results include those changes, while the structures and the relaxation that follows a capture are the first cell's. Any other charge takes the change of the nearest one that was repeated. Counting from the valence-band top, the first cell alone gave (+4/+2) at 2.71 eV; (+2/0) at 3.24 eV; (0/−1) at 3.35 eV; (−1/−2) at 3.74 eV; (−2/−4) at 4.02 eV.", "The level (+4/+2) takes more than one electron at once (negative U), and there the charge +3 lies 0.24 eV higher. The level (+2/0) takes more than one electron at once (negative U), and there the charge +1 lies 0.22 eV higher. The level (−2/−4) takes more than one electron at once (negative U), and there the charge −3 lies 0.80 eV higher.", "At a charge of +2, it has 2 O at 1.31 Å. At a charge of +4, it has 3 O at 1.29 Å. At a charge of 0, it has 1 O at 1.30 Å. At a charge of −1, with one unpaired electron and 52% of the atoms' spin on one C, it has 1 O at 1.37 Å. At a charge of −2, it has 1 O at 1.40 Å, and one O atom has moved 1.4 Å away from it.", "At a charge of +3 the defect can capture a hole from the valence-band top, which frees 2.87 eV. The atoms then move, by 2.5 amu^½ Å in mass-weighted distance, and give 1.83 eV to phonons, so the emission peaks at 1.05 eV. Of that relaxation, 0.27 eV is the correction for the cell's size, mostly for the ions' polarisation beyond it. The motion and its forces are only those within the cell. By the forces that set off that motion, the phonons' mean energy is 83 meV, and so the Huang–Rhys factor is 22. That makes the band 0.92 eV wide at half its height in the cold, and 0.96 eV at 300 K. The two states' parabolas cross 0.15 eV up, which is the classical barrier to capture without light. Any error in HSE06's gap passes into these energies. This capture is at the level (+4/+3), 2.87 eV above the valence-band top and 2.62 eV below the conduction-band bottom. That isn't among the levels above, since the state at a charge of +3 misses being stable by 0.24 eV where it comes nearest. In that state, with one unpaired electron and 53% of the atoms' spin on one C, it has 3 O at 1.35 to 1.38 Å. Stiff modes rule the phonons' mean energy, so the Huang–Rhys factor is a lower bound. The hole is taken from its band's edge, though by this method it first traps itself in this crystal, by 0.52 eV, which would lower the zero-phonon line by as much. In our tests of an earlier version of this method in GaN, emission peaks were 0.15 to 0.9 eV too low, or 4 to 26% of its gap.", "The study stops at a charge of −4, though the defect may have room for more electrons. So a level may be missing, and the formation energy too high where the Fermi level is high.", "With the Fermi level less than 1.46 eV above the valence-band top, or less than 0.30 eV below the conduction-band bottom, its energy is below zero, so it would form until it had pushed the Fermi level back.", "Its structure at a charge of −4 isn't described here, and may differ by bonds that are broken or made. HSE06 often makes so wide a gap too narrow, by a few tenths of an eV or, in the widest, by over 2 eV, so levels may lie further from one edge or both than is given, and one just inside the true gap may be missed. The edges' error also passes into the formation energies of charged states, and of those with a shallow or localised carrier.", "The chemical potentials rest on energies at 0 K in r²SCAN, by our DFT code, of the elements, the host and any competing phases, each relaxed within its symmetry and searched for lower magnetic states in small cells. Those phases were picked from lists of known and predicted crystals by earlier calculations and learned potentials' estimates, so one may have been missed. Unmeasured cells that seem to be only the host with a little of the guest weren't counted."], "on HSE06": ["Our DFT code then relaxed the perfect cell and nine of the defect's structures in HSE06, on the same lattice. The perfect cell's atoms moved by up to 0.02 Å, which gained 0.05 eV, and the defect's structures were given the same moves beforehand. The valence-band top and the gap of 5.53 eV are HSE06's by our DFT code for the crystal's own cell, whose atoms were relaxed likewise, but on a k-mesh and with its symmetry kept. That widened the gap by 0.03 eV.", "At each structure's end our DFT code searched for a lower electronic state, with the net spin free. The atoms were held in that search, so it can miss a state that is lower only once they have moved. For the states that count it found none more than 0.03 eV lower.", "Last, this hybrid relaxed the defect straight from each supplied structure. At −3 and −4 that gave the state that counts, whose gain on relaxing is from there.", "With r²SCAN, VASP also relaxed the states that are stable or nearly so in a larger supercell, of 192 atoms whose images lie 14.4 Å apart, and corrected them likewise. That changed their energies by +0.21 eV at +4, +0.10 eV at +3, +0.06 eV at +2, +0.01 eV at +1, −0.02 eV at 0, −0.03 eV at −1, −0.06 eV at −2, −0.15 eV at −3 and −0.16 eV at −4. HSE06 wasn't run in that cell, and its energies at those charges are given the same changes. Any other charge takes the change of the nearest one that was repeated.", "As the Fermi level rises through the gap, the defect's charge goes from +4 to +2, then 0, then −1, then −2, then −4. (+4/+2) lies 2.87 eV above the valence-band top and 2.66 eV below the conduction-band bottom. It takes more than one electron at once (negative U), and there the charge +3 lies 0.32 eV higher. (+2/0) lies 3.41 eV above the valence-band top and 2.12 eV below the conduction-band bottom. It takes more than one electron at once (negative U), and there the charge +1 lies 0.21 eV higher. (0/−1) lies 3.50 eV above the valence-band top and 2.03 eV below the conduction-band bottom. (−1/−2) lies 3.56 eV above the valence-band top and 1.97 eV below the conduction-band bottom. (−2/−4) lies 4.08 eV above the valence-band top and 1.45 eV below the conduction-band bottom. It takes more than one electron at once (negative U), and there the charge −3 lies 1.01 eV higher.", "Counting from the valence-band top, the study from r²SCAN's energies, in HSE06's gap of 5.50 eV on r²SCAN's structure, has (+4/+2) at 2.63 eV; (+2/0) at 3.20 eV; (0/−1) at 3.34 eV; (−1/−2) at 3.71 eV; (−2/−4) at 3.97 eV.", "At a charge of +2, it has 2 O at 1.30 Å. At a charge of +4, it has 3 O at 1.27 Å. At a charge of 0, it has 1 O at 1.30 Å. At a charge of −1, with one unpaired electron and 49% of the atoms' spin on one C, it has 1 O at 1.37 Å. At a charge of −2, it has 1 O at 1.38 Å, and one O atom has moved 1.4 Å away from it.", "The defect's own relaxation in HSE06 gained 0.07 eV at +4, 0.04 eV at +3, 0.05 eV at +2, 0.04 eV at +1, 0.03 eV at 0, 0.02 eV at −1, 0.02 eV at −2, 0.03 eV at −3 and 0.04 eV at −4.", "The following capture's numbers are only for information, and aren't settled, since one of its two states isn't counted as stable. At a charge of +3 the defect can capture an electron from the conduction-band bottom, which frees 2.98 eV. The atoms then rearrange, by 10.2 amu^½ Å in mass-weighted distance, and give 1.98 eV to phonons, so the emission peaks at 1.00 eV. Of that relaxation, 0.29 eV is the correction for the cell's size, mostly for the ions' polarisation beyond it. The motion and its forces are only those within the cell. An atom moves by 1.5 Å or more, even to the nearest copy of the final structure. Any error in HSE06's gap passes into these energies. So this capture's relaxation probably includes a step from one well to another, which one pair of parabolas doesn't describe, and no phonon energy, Huang–Rhys factor, barrier or width is given. This capture is at the level (+3/+2), 2.55 eV above the valence-band top and 2.98 eV below the conduction-band bottom. That isn't among the levels above, since the state at a charge of +3 misses being stable by 0.32 eV where it comes nearest. In that state, with one unpaired electron and 45% of the atoms' spin on one C, it has 3 O at 1.34 to 1.37 Å.", "The study stops at a charge of −4, though the defect may have room for more electrons. So a level may be missing where the Fermi level is high.", "The charge −1 is stable by only 0.03 eV, which is within this method's error, so it may not be stable at all. HSE06 often makes so wide a gap too narrow, by a few tenths of an eV or, in the widest, by over 2 eV, so levels may lie further from one edge or both than is given, and one just inside the true gap may be missed."], "on DD-RSH-CAM": ["Our DFT code then relaxed the perfect cell and nine of the defect's structures in DD-RSH-CAM, on the same lattice. The perfect cell's atoms moved by up to 0.06 Å, which gained 0.20 eV, and the defect's structures were given the same moves beforehand. The valence-band top and the gap of 6.48 eV are DD-RSH-CAM's by our DFT code for the crystal's own cell, whose atoms were relaxed likewise, but on a k-mesh and with its symmetry kept. That widened the gap by 0.08 eV. DD-RSH-CAM's share of exact exchange falls from 100% at short range to 20% at long range, which is the inverse of the crystal's electronic permittivity, and is half way between at 0.3 Å. Where a band edge is made of d levels whose shell isn't full, DD-RSH-CAM's gap can be far too wide: by 1 to 3 eV in the monoxides from MnO to NiO (Liu et al., 2020, J. Phys.: Condens. Matter 32, 015502). In our tests it is 0.7 eV too wide in TiO₂, whose shell is empty, and in LiCoO₂, whose cobalt has no moment, it is 6.5 eV where HSE06 gives 4.2.", "At each structure's end our DFT code searched for a lower electronic state, with the net spin free. The atoms were held in that search, so it can miss a state that is lower only once they have moved. For the states that count it found none more than 0.03 eV lower.", "Last, this hybrid relaxed the defect straight from each supplied structure. At −3 and −4 that gave the state that counts, whose gain on relaxing is from there.", "With r²SCAN, VASP also relaxed the states that are stable or nearly so in a larger supercell, of 192 atoms whose images lie 14.4 Å apart, and corrected them likewise. That changed their energies by +0.21 eV at +4, +0.10 eV at +3, +0.06 eV at +2, +0.01 eV at +1, −0.02 eV at 0, −0.03 eV at −1, −0.06 eV at −2, −0.15 eV at −3 and −0.16 eV at −4. DD-RSH-CAM wasn't run in that cell, and its energies at those charges are given the same changes. Any other charge takes the change of the nearest one that was repeated.", "As the Fermi level rises through the gap, the defect's charge goes from +4 to +2, then 0, then −2, then −4. (+4/+2) lies 3.63 eV above the valence-band top and 2.85 eV below the conduction-band bottom. It takes more than one electron at once (negative U), and there the charge +3 lies 0.29 eV higher. (+2/0) lies 4.11 eV above the valence-band top and 2.37 eV below the conduction-band bottom. It takes more than one electron at once (negative U), and there the charge +1 lies 0.18 eV higher. (0/−2) lies 4.14 eV above the valence-band top and 2.34 eV below the conduction-band bottom. It takes more than one electron at once, but there the charge −1 lies 0.04 eV higher, so near that a negative U isn't shown. (−2/−4) lies 4.69 eV above the valence-band top and 1.79 eV below the conduction-band bottom. It takes more than one electron at once (negative U), and there the charge −3 lies 1.05 eV higher.", "Counting from the valence-band top, the study from r²SCAN's energies, in HSE06's gap of 5.5 eV, has (+4/+2) at 2.63 eV; (+2/0) at 3.20 eV; (0/−1) at 3.34 eV; (−1/−2) at 3.71 eV; (−2/−4) at 3.97 eV. That puts (+4/+2) 2.87 eV, (+2/0) 2.30 eV, (0/−1) 2.16 eV, (−1/−2) 1.79 eV and (−2/−4) 1.53 eV below HSE06's conduction-band bottom.", "At a charge of +2, it has 2 O at 1.29 Å. At a charge of +4, it has 3 O at 1.26 Å. At a charge of 0, it has 1 O at 1.27 Å. At a charge of −2, it has 1 O at 1.36 Å, and one O atom has moved 1.4 Å away from it. At a charge of −4, it has 4 Zr at 2.10 to 2.21 Å, and one O atom has moved 3.5 Å away from it.", "The defect's own relaxation in DD-RSH-CAM gained 0.25 eV at +4, 0.14 eV at +3, 0.18 eV at +2, 0.14 eV at +1, 0.14 eV at 0, 0.09 eV at −1, 0.07 eV at −2, 0.13 eV at −3 and 0.20 eV at −4.", "The following capture's numbers are only for information, and aren't settled, since one of its two states isn't counted as stable. At a charge of +2 the defect can capture a hole from the valence-band top, which frees 3.34 eV. The atoms then rearrange, by 10.4 amu^½ Å in mass-weighted distance, and give 2.91 eV to phonons, so the emission peaks at 0.43 eV. Of that relaxation, 0.37 eV is the correction for the cell's size, mostly for the ions' polarisation beyond it. The motion and its forces are only those within the cell. An atom moves by 1.5 Å or more, even to the nearest copy of the final structure. By the forces that set off that motion, the phonons' mean energy is 63 meV, and so the Huang–Rhys factor is 46. That makes the band 1.01 eV wide at half its height in the cold, and 1.10 eV at 300 K. The two states' parabolas cross 0.02 eV up, which is the classical barrier to capture without light. Any error in DD-RSH-CAM's gap passes into these energies. This capture is at the level (+3/+2), 3.34 eV above the valence-band top and 3.14 eV below the conduction-band bottom. That isn't among the levels above, since the state at a charge of +3 misses being stable by 0.29 eV where it comes nearest. In that state, with one unpaired electron and 45% of the atoms' spin on one C, it has 3 O at 1.33 to 1.36 Å.", "The study stops at a charge of −4, though the defect may have room for more electrons. So a level may be missing where the Fermi level is high."]}, "run_times": ["HSE06 single point, with a search for lower states, in our DFT code (96 atoms): 512 s on 8 vCPUs (AMD EPYC).", "HSE06 relaxation, with a search for lower states, in our DFT code, 2 runs (96 to 97 atoms): 405 to 1,525 s each on 8 vCPUs (AMD EPYC, Intel Xeon).", "HSE06 band edges of the host in our DFT code (12 atoms): 16 s on 16 vCPUs (AMD EPYC).", "HSE06 relaxation of the host's own cell in our DFT code (12 atoms): 37 s on 8 vCPUs (AMD EPYC).", "HSE06 band edges of the host in our DFT code (12 atoms): 73 s on 8 vCPUs (Intel Xeon).", "HSE06 relaxation, with a search for lower states, in our DFT code, 7 runs (97 atoms): 19 to 24 s each on one H200.", "DD-RSH-CAM single point, with a search for lower states, in our DFT code (96 atoms): 825 s on 8 vCPUs (AMD EPYC).", "DD-RSH-CAM relaxation, with a search for lower states, in our DFT code, 2 runs (96 to 97 atoms): 855 to 4,185 s each on 8 vCPUs (AMD EPYC, Intel Xeon).", "DD-RSH-CAM band edges of the host in our DFT code (12 atoms): 26 s on 16 vCPUs (AMD EPYC).", "DD-RSH-CAM relaxation of the host's own cell in our DFT code (12 atoms): 79 s on 8 vCPUs (AMD EPYC).", "DD-RSH-CAM band edges of the host in our DFT code (12 atoms): 36 s on 8 vCPUs (AMD EPYC).", "DD-RSH-CAM relaxation, with a search for lower states, in our DFT code, 7 runs (97 atoms): 33 to 67 s each on one H200.", "HSE06 relaxation, with a search for lower states, in our DFT code, 2 runs (97 atoms): 21 to 31 s each on one H100.", "HSE06 single point, with a search for lower states, in our DFT code (97 atoms): 14 s on one H200.", "DD-RSH-CAM relaxation, with a search for lower states, in our DFT code, 2 runs (97 atoms): 52 to 59 s each on one H100.", "DD-RSH-CAM single point, with a search for lower states, in our DFT code (97 atoms): 30 s on one H200.", "HSE06 single point of a reference in our DFT code (4 atoms): 24 s on 8 vCPUs (AMD EPYC).", "r²SCAN single point, with a search for lower states, in our DFT code, 7 runs (96 to 97 atoms): 58 to 346 s each on 8 vCPUs (AMD EPYC, AMD EPYC 9755, Intel Xeon).", "r²SCAN single point of a reference in our DFT code (4 atoms): 4 s on 8 vCPUs (AMD EPYC).", "G₀W₀ of the host in our DFT code (12 atoms): 18 s on 16 vCPUs (AMD EPYC).", "G₀W₀ of a doped supercell in our DFT code, 4 runs (97 atoms): 95 to 156 s each on 16 vCPUs (AMD EPYC, Intel Xeon)."]}